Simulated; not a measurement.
{"title": "HF splitting its H–F bond, from starts over HfF₂ and O, on bare monoclinic HfO₂(001) (after 2 HF)", "sort": "a cation's further halogenation", "process": "chemical etching, by neutral molecules or atoms in a vacuum, with no ions, light or solvent", "equation": "*HfF₂ + HF(g) → *HfF₂–F + H (on 1 O), where F101 is shared with Hf84", "notation": "A star marks an atom that is bound to the rest of the solid, a dot a dangling bond, and (g) one molecule or atom in the gas. A cation is written with every halogen that touches it, shared ones included, and without its other anions, so that isn't its valence.", "surface": "bare monoclinic HfO₂(001). The surface had already been through *Hf + *O + HF(g) → *Hf–F + *O–H. Then came *HfF + *O + HF(g) → *HfF–F + *O–H. Each earlier step gave the lowest such product that a search found, whatever its barrier.", "molecules": ["HF, hydrogen fluoride"], "series": [{"series": "A molecule parts over two of the surface's atoms (the etchant: HF; the proton's relay: none; the earlier steps: 2 × HF on one cation; the atoms to which its halves are drawn: a cation and O)", "what_changes": "the surface and its site", "here": "bare monoclinic HfO₂(001); Hf and O"}, {"series": "A molecule parts over two of the surface's atoms (the etchant: HF; the proton's relay: none; the surface: bare monoclinic HfO₂(001); the atoms to which its halves are drawn: Hf and O; the earlier steps' gas: HF)", "what_changes": "the number of earlier steps on that atom", "here": "2"}, {"series": "A molecule parts over two of the surface's atoms (the etchant: HX; the proton's relay: none; the surface: bare monoclinic HfO₂(001); the earlier steps: 2 × HX on one Hf; the atoms to which its halves are drawn: Hf and O)", "what_changes": "the halogen X", "here": "F"}], "method": {"slab": "The slab was cut from the bulk crystal, with 4 trilayers, of which the lowest is held. Its back is bare and relaxed. For this record DFT relaxed all but the 24 held atoms of the slab's 100 (Hf₃₂H₂O₆₄F₂), in a periodic cell of 10.18 by 10.37 Å at 90° (1.06 nm²) that is 25 Å high.", "dft": "Plane-wave PAW DFT, with a cutoff of 570 eV (around which the plane waves fade out), the Γ point alone, Gaussian smearing of 0.01 eV and a dipole correction. Each gas is one molecule in a box, at the same cutoff. Structures were converged on r²SCAN+rVV10's own forces, to 0.03 eV/Å unless a doubt says otherwise, by our optimiser, in which a learned potential only chooses the next point. Each energy is then a single point with a search for lower electronic states, magnetic ones included. The values in HSE06-D3(BJ), rev-vdW-DF2, RPBE and ωB97M-V are such single points on r²SCAN+rVV10's structures, and not those methods' own minima or saddles. RPBE has no dispersion term, so can put a state that dispersion binds, as it does a large adsorbed molecule, far too high.", "search": "Paths were searched with the potential PET-MAD (PET-MAD-S 1.6, learned from r²SCAN without spin), with D3(BJ) added. From 5 choices of reacting atoms it relaxed 104 poses with the bonds half made, tried to climb from 14 of them to saddles, and drove the bonds from 26 other starts, and found 7 paths, repeats included. The choices were of these sorts: over two bonded atoms; over two atoms that aren't bonded. 3 of the lowest paths were then tried in DFT. The record gives one that runs downhill from the gas if there is one, and otherwise the lowest, preferring those without side reactions. Each saddle has a negative curvature in DFT, and was followed down on both sides. A lower path, or another reaction altogether, may exist. Any barrier between the gas and the path's start wasn't searched for in DFT. Beside those counts, a second search from 32 new starts, with another learned potential, offered DFT one further path.", "zero_point_terms": "They are harmonic, from the vibrations of 13 atoms at and around the reacting bonds, with all the others held.", "warnings": "The optimiser's points go through the program's interface for dynamics, which can warn of a trajectory's energy whenever the search jumps to an unrelated structure. A real change of electronic state at a given structure shows against its single point, and is then listed as a doubt."}, "known_errors": ["This sort of step hasn't been checked against measurements. Where 17 saddles from the same search were set against experiments, mostly for small molecules on silicon and metals, r²SCAN+rVV10's energy from the gas was off by 0.38 eV on average (70% of their mean size), and too low in 16.", "In a random 44 steps with a whole barrier, a harder search from another seed moved that by a mean 0.04 eV (3%), and lowered no highest saddle by over 0.05 eV, but in two it found only a barrier 0.3 or 0.5 eV (5 or 48%) higher. Of eight with a partial or stray path, it lowered one by 1.05 eV (75% of those barriers' mean). Of 11 with no barrier, it gave a saddle in one. ", "Energies are electronic ones, extrapolated to no smearing, with no zero-point, thermal or entropy terms and no spin–orbit coupling. They hold for this slab and coverage, and the slab's size wasn't varied for this case.", "A surface that earlier steps prepared may not be in its lowest form. "], "doubts": ["Some of these results are doubtful; see the notes after them."], "reacting_bonds": {"mechanism_searched": "The molecule's F goes to Hf. Its H is drawn towards O, but may end elsewhere.", "site_and_mechanism": "over two bonded atoms", "bonds_to_form": ["Hf85–F101"], "bonds_to_break": ["F101–H102"], "pairs_that_the_search_drew_together": ["O74–H102"], "bonds_free_to_break_or_stay": ["Hf85–O74"]}, "outcome": "One saddle was found on the path. The path's end is barely a minimum, and would hardly last. The lowest product found is another form of *HfF₂–F + H (on 1 O).", "values": [{"quantity": "barrier, for a later part of the step", "definition": "The energy of the saddle less that of the adsorbed complex. The path itself starts 0.15 eV above the latter, and no barrier between those two was calculated.", "eV": {"r²SCAN+rVV10": 0.35, "HSE06-D3(BJ)": 0.4, "rev-vdW-DF2": 0.28, "RPBE": 0.14, "ωB97M-V": 0.36}, "agreement": "The slab's 4 methods with dispersion span 0.12 eV, or 34% of r²SCAN+rVV10's value.", "zero_point_term_to_add_eV": {"r²SCAN+rVV10": 0.0}}, {"quantity": "saddle's energy from the gas, for a later part of the step", "definition": "The energy of the saddle less that of the reactants apart. It's negative where the saddle lies below the gas's level.", "eV": {"r²SCAN+rVV10": -0.3, "HSE06-D3(BJ)": -0.07, "rev-vdW-DF2": -0.19, "RPBE": 0.08, "ωB97M-V": -0.25}, "agreement": "The slab's 4 methods with dispersion agree on the sign, and span 0.23 eV, or 77% of r²SCAN+rVV10's value. RPBE, without dispersion, has the opposite sign to r²SCAN+rVV10.", "zero_point_term_to_add_eV": {"r²SCAN+rVV10": 0.07}}, {"quantity": "reverse barrier, for a part of the step", "definition": "The energy of the saddle less that of the path's end.", "eV": {"r²SCAN+rVV10": 0.0, "HSE06-D3(BJ)": 0.0, "rev-vdW-DF2": 0.01, "RPBE": 0.02, "ωB97M-V": 0.0}, "agreement": "The slab's 4 methods with dispersion span 0.01 eV.", "zero_point_term_to_add_eV": {"r²SCAN+rVV10": -0.02}}, {"quantity": "adsorption energy", "definition": "The energy of the adsorbed complex less that of the reactants apart. It's negative where the gas binds, before it reacts. Only places near the reacting sites were searched.", "eV": {"HSE06-D3(BJ)": -0.46, "rev-vdW-DF2": -0.48, "RPBE": -0.06, "ωB97M-V": -0.61}, "zero_point_term_to_add_eV": {"r²SCAN+rVV10": 0.07}}, {"quantity": "reaction energy", "definition": "The energy of the path's end less that of the reactants apart. It's negative where the step releases energy. The product is the minimum in which this path ends, and may not be the lowest.", "eV": {"r²SCAN+rVV10": -0.3, "HSE06-D3(BJ)": -0.07, "rev-vdW-DF2": -0.2, "RPBE": 0.06, "ωB97M-V": -0.25}, "agreement": "The slab's 4 methods with dispersion agree on the sign, and span 0.23 eV, or 77% of r²SCAN+rVV10's value. RPBE, without dispersion, has the opposite sign to r²SCAN+rVV10.", "zero_point_term_to_add_eV": {"r²SCAN+rVV10": 0.09}}, {"quantity": "reaction energy to the lowest product found", "definition": "The energy of the same bond's splitting, to the lowest product found, which another step's search on this surface had reached, and DFT relaxed again here. No path to that product was calculated. This case's series take this value. Its route or site: over two bonded atoms. In it Hf85 is bonded to O77, O74, F101, F99, F97 and O69; O93 is bonded to H102, Hf86 and Hf81; F101 is bonded to Hf85 and Hf81; H102 is bonded to O93. The lowest product also has Hf84–F97 and Hf86–O93 formed, and Hf85–O93 parted, which its energy includes.", "eV": {"r²SCAN+rVV10": -1.9, "HSE06-D3(BJ)": -1.64, "rev-vdW-DF2": -1.53, "RPBE": -0.84, "ωB97M-V": -1.88}, "agreement": "The slab's 4 methods with dispersion agree on the sign, and span 0.37 eV, or 19% of r²SCAN+rVV10's value. RPBE, without dispersion, has the same sign as r²SCAN+rVV10."}], "notes": ["No rate is given, since the barrier or the vibrations that were calculated don't support one."], "states": {"about": "All of these are r²SCAN+rVV10's, unless a key names another method. An atom's number is its place in the cell, and a bonded neighbour is any atom within about 1.3 times the sum of the covalent radii, which at a saddle can be a mere contact. Energies count from the surface before the step, with any arriving gas far away. An imaginary wavenumber is from DFT's curvature along a direction that the optimiser's model gave, so its size is a lower limit. Stiff vibrations are the harmonic ones above 1300 cm⁻¹, of the atoms around the reacting bonds alone. A slab's gap and edges are those of the whole thin slab at its k-points, surface states and underside included, so they aren't the material's own. Where a molecule has no bound empty level, its LUMO is a state of its box. The dipole is the whole cell's, and is positive where its positive end is on top.", "in_order": [{"state": "the surface before the step", "is": "a minimum", "lengths_Å": {"Hf85–O74": 2.15}, "stiff_vibrations_per_cm": [3308], "bonded_neighbours_Å": {"O74": "Hf85 2.15, Hf82 2.15, Hf62 2.29, Hf58 2.33", "Hf85": "O93 1.93, O77 2.04, O74 2.15, O69 2.26, F97 1.96, F99 2.13"}, "bader_charges_e": {"O74": -1.39, "Hf85": 2.73}, "gap_eV": {"r²SCAN+rVV10": 4.25, "HSE06-D3(BJ)": 5.36}, "band_edges_from_the_vacuum_eV": {"r²SCAN+rVV10": {"highest_filled": -7.6, "lowest_empty": -3.35}, "HSE06-D3(BJ)": {"highest_filled": -8.36, "lowest_empty": -3.0}}, "dipole_e_Å": -0.12}, {"state": "the arriving gas", "is": "a molecule of HF", "lengths_Å": {"F101–H102": 0.92}, "stiff_vibrations_per_cm": [4095], "bonded_neighbours_Å": {"F101": "H102 0.92", "H102": "F101 0.92"}, "bader_charges_e": {"F101": -0.72, "H102": 0.72}, "homo_lumo_gap_eV": {"r²SCAN+rVV10": 9.73, "HSE06-D3(BJ)": 10.74}}, {"state": "the adsorbed complex", "is": "a minimum off the path, the lowest that was found with the gas whole, which may lie at another site", "lengths_Å": {"F101–H102": 0.94, "F101–Hf84": 2.59, "H102–F99": 1.94}, "stiff_vibrations_per_cm": [3454, 3643], "bonded_neighbours_Å": {"Hf84": "O96 1.98, O78 2.04, O92 2.08, O72 2.17, O76 2.17, O68 2.28, F101 2.59", "F99": "Hf85 2.17, Hf82 2.18", "F101": "H102 0.94, Hf84 2.59", "H102": "F101 0.94"}, "bader_charges_e": {"Hf84": 2.73, "F99": -0.79, "F101": -0.77, "H102": 0.76, "sum over the atoms from the gas": -0.01}, "gap_eV": {"r²SCAN+rVV10": 4.25, "HSE06-D3(BJ)": 5.36}, "dipole_e_Å": -0.04, "other_bonds_since_the_reactants": "Hf84–F101 formed"}, {"state": "the path's start", "is": "a minimum", "energy_eV": -0.49, "lengths_Å": {"Hf85–F101": 2.64, "F101–H102": 1.44, "O74–H102": 1.01, "Hf85–O74": 2.41}, "other_bonds_since_the_reactants": "Hf84–F101 formed"}, {"state": "the saddle", "is": "a saddle", "energy_eV": -0.3, "lengths_Å": {"Hf85–F101": 2.21, "F101–H102": 1.63, "O74–H102": 0.98, "Hf85–O74": 3.02}, "angles_deg": {"H102–F101–Hf85": 80, "O74–Hf85–F101": 57}, "imaginary_wavenumber_per_cm": 157, "stiff_vibrations_per_cm": [3336, 3751], "bonded_neighbours_Å": {"O74": "H102 0.98, Hf82 2.17, Hf62 2.26, Hf58 2.42", "Hf85": "F97 1.88, F99 2.06, F101 2.21, O93 1.93, O77 2.00", "F101": "Hf85 2.21, Hf84 2.30", "H102": "O74 0.98"}, "bader_charges_e": {"O74": -1.35, "Hf85": 2.75, "F101": -0.81, "H102": 0.63, "sum over the atoms from the gas": -0.18}, "gap_eV": {"r²SCAN+rVV10": 4.26, "HSE06-D3(BJ)": 5.36}, "dipole_e_Å": 0.07, "other_bonds_since_the_reactants": "Hf84–F101 formed, and O69–Hf85 parted"}, {"state": "the path's end", "is": "a minimum", "energy_eV": -0.3, "lengths_Å": {"Hf85–F101": 2.22, "F101–H102": 1.65, "O74–H102": 0.98, "Hf85–O74": 3.03}, "stiff_vibrations_per_cm": [3372, 3721], "bonded_neighbours_Å": {"O74": "H102 0.98, Hf82 2.17, Hf62 2.26, Hf58 2.42", "Hf85": "F97 1.88, F99 2.06, F101 2.22, O93 1.92, O77 2.00", "F101": "Hf85 2.22, Hf84 2.28", "H102": "O74 0.98"}, "bader_charges_e": {"O74": -1.35, "Hf85": 2.75, "F101": -0.8, "H102": 0.62, "sum over the atoms from the gas": -0.18}, "gap_eV": {"r²SCAN+rVV10": 4.26, "HSE06-D3(BJ)": 5.36}, "dipole_e_Å": 0.02, "other_bonds_since_the_reactants": "Hf84–F101 formed, and O69–Hf85 parted"}]}, "structures": {"about": "Positions in Å of the reacting groups and the atoms that hold them, with the vacuum along +z. The minima and saddles are r²SCAN+rVV10's. The slab is periodic in its plane, so two bonded atoms may be printed a cell apart.", "the path's start": "Hf58 2.04 10.24 12.06; Hf62 4.39 7.56 12.43; O69 2.75 11.58 13.43; O74 3.48 8.98 14.03; O77 5.10 11.91 14.35; Hf82 1.79 7.93 14.90; Hf84 6.95 7.84 14.79; Hf85 3.75 10.89 15.47; O93 2.51 12.22 16.07; F97 4.99 11.08 16.92; F99 2.68 9.30 16.35; F101 5.26 8.74 15.66; H102 4.24 8.72 14.64", "the saddle": "Hf58 2.09 10.23 12.08; Hf62 4.36 7.55 12.40; O69 2.64 11.75 13.33; O74 3.37 9.05 13.77; O77 5.03 11.99 14.48; Hf82 1.80 8.01 14.86; Hf84 6.96 7.83 14.74; Hf85 4.05 11.03 15.94; O93 2.54 12.21 16.13; F97 5.00 11.41 17.51; F99 2.86 9.38 16.26; F101 5.35 9.33 15.40; H102 4.21 9.21 14.24", "the path's end": "Hf58 2.09 10.23 12.08; Hf62 4.37 7.55 12.40; O69 2.63 11.75 13.33; O74 3.37 9.06 13.77; O77 5.02 12.00 14.48; Hf82 1.81 8.02 14.86; Hf84 6.96 7.83 14.74; Hf85 4.06 11.04 15.95; O93 2.55 12.21 16.13; F97 5.00 11.43 17.53; F99 2.87 9.38 16.26; F101 5.39 9.35 15.39; H102 4.22 9.23 14.23"}, "notes_on_the_results": {"doubts": ["At the path's start F101–H102 parted already. No saddle was located for that, and one may lie higher.", "Another proposed path, which might be lower, came to nothing in DFT. A fragment took another site first.", "One of the potential's lowest adsorbed complexes reacted as DFT relaxed it, by this step or another, so there may be a way with no barrier.", "At the saddle none of the step's own bonds is clearly forming or breaking: each is either well beyond a bond's length or little changed by the unstable mode, in which H98 moves most. So it's either a very loose saddle or that of another motion on the way, such as a group's turning. Values that rest on it are this path's, and a better path may lie lower."]}, "run_times": ["search for the lowest product with the learned potential PET-MAD and D3(BJ), 2 runs (98 to 100 atoms): 241 to 378 s each on 16 vCPUs (AMD EPYC).", "r²SCAN+rVV10 relaxation, with the learned potential PET-MAD choosing the steps, 9 runs (96 to 102 atoms): 37 to 239 s each on 16 vCPUs (AMD EPYC).", "r²SCAN+rVV10 single point, with a search for lower electronic states, 12 runs (96 to 102 atoms): 59 to 131 s each on 16 vCPUs (AMD EPYC).", "r²SCAN+rVV10 relaxation of a molecule in the DFT code, with the learned potential PET-MAD choosing the steps (2 atoms): 11 s on 8 vCPUs (AMD EPYC).", "r²SCAN+rVV10 single point of a molecule in the DFT code, with a search for lower electronic states (2 atoms): 17 s on 8 vCPUs (AMD EPYC).", "relaxations with the learned potential PET-MAD and D3(BJ) (100 atoms): 192 s on 8 vCPUs (Intel Xeon).", "search for the step's paths with the learned potential PET-MAD and D3(BJ) (102 atoms): 2,363 s on 16 vCPUs (Intel Xeon).", "starts for a second search with the learned potential PET-MAD and D3(BJ) (102 atoms): 297 s on 8 vCPUs (AMD EPYC).", "searches for saddles and their ends with a learned potential, and not DFT (102 atoms): 105 s on one shared H100.", "single points on a second search's paths with the learned potential PET-MAD and D3(BJ) (102 atoms): 89 s on 4 vCPUs (AMD EPYC).", "r²SCAN+rVV10 search for saddles and their ends in the DFT code, with the learned potential PET-MAD choosing the steps (102 atoms): 1,153 s on 16 vCPUs (AMD EPYC).", "rev-vdW-DF2 single point, with a search for lower electronic states, 2 runs (100 to 102 atoms): 57 to 67 s each on 16 vCPUs (AMD EPYC, Intel Xeon 6975P-C).", "RPBE single point, with a search for lower electronic states, 2 runs (100 to 102 atoms): 44 to 81 s each on 16 vCPUs (AMD EPYC, Intel Xeon Platinum 8488C).", "HSE06-D3(BJ) single point, with a search for lower electronic states (102 atoms): 19 s on one H100.", "ωB97M-V single point, with a search for lower electronic states (102 atoms): 44 s on one H100.", "rev-vdW-DF2 single point of a molecule in the DFT code, with a search for lower electronic states (2 atoms): 9 s on 8 vCPUs (AMD EPYC).", "RPBE single point of a molecule in the DFT code, with a search for lower electronic states (2 atoms): 6 s on 8 vCPUs (AMD EPYC).", "HSE06-D3(BJ) single point of a molecule in the DFT code, with a search for lower electronic states (2 atoms): 12 s on 8 vCPUs (AMD EPYC).", "ωB97M-V single point of a molecule in the DFT code, with a search for lower electronic states (2 atoms): 30 s on 8 vCPUs (AMD EPYC).", "HSE06-D3(BJ) single point, with a search for lower electronic states (100 atoms): 20 s on one H200.", "ωB97M-V single point, with a search for lower electronic states (100 atoms): 39 s on one H200.", "rev-vdW-DF2 single points on 3 structures in the DFT code, with a search for lower electronic states (102 atoms): 165 s on 16 vCPUs (AMD EPYC).", "RPBE single points on 3 structures in the DFT code, with a search for lower electronic states (102 atoms): 124 s on 16 vCPUs (AMD EPYC).", "HSE06-D3(BJ) single points on 3 structures in the DFT code, with a search for lower electronic states (102 atoms): 47 s on one H200.", "ωB97M-V single points on 3 structures in the DFT code, with a search for lower electronic states (102 atoms): 132 s on one H100.", "r²SCAN+rVV10 force constants by finite differences in the DFT code, 4 runs (100 to 102 atoms): 1,104 to 1,560 s each on 16 vCPUs (AMD EPYC 9755, Intel Xeon 6975P-C, Intel Xeon Platinum 8488C).", "r²SCAN+rVV10 force constants by finite differences in the DFT code (2 atoms): 25 s on 8 vCPUs (AMD EPYC)."]}